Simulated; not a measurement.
{"material": "amorphous SiO₂/largely crystalline HfO₂ with an oxide layer of 75% Po and 25% In", "family": "dipole layers between amorphous silica and largely crystalline hafnia", "design": {"dopant": "Po", "codopant": "In", "share": 25}, "added_cations_1e14_per_cm2": {"In": 1.81, "Po": 5.44}, "method": "Learned potentials made this structure. NEP89 quenched the two films, and PET-MAD relaxed them, and then, with every mass set to 25 u, melted the middle of the stack at 5000 K, held it at 3200 K for 4.5 ps, cooled it to 1400 K in 9 ps and then to 100 K, and relaxed it. r²SCAN at 500 eV (PAW, Γ point, dipole correction) then relaxed it for up to 12 steps, towards 0.12 eV/Å. Atoms tagged 0 stayed where the potentials put them, and those tagged 2 moved as one body. The undoped stacks' and crystalline oxides' values were calculated beforehand in the DFT code, with the same PAW files. A threshold shift is the vacuum step of a blank, which is the same stack with a layer of HfO₂, less this stack's.", "check_against_measurements": "This method missed its check: for six elements, differences between mean shifts were 0.32 V off, where 0.25 was allowed and predicting no change gives 0.44. That supports a large change's direction, and not its size. The other quantities are unchecked. No measured shift was compared for In. No measured shift was compared for Po.", "limits": "There is no silicon channel, gate metal or fixed charge, and the layer was put at the interface by hand. The potentials have no explicit long-range electrostatics. PET-MAD's energies favour large dipoles more than r²SCAN's do, so it probably exaggerates differences between layers. The slab's free faces can set its gap. The melt's height is fixed by an assumed volume for each oxide, which the added thickness mostly repeats.", "note": "This is one small glass. Its step scatters from glass to glass by 0.6 to 1.2 V, depending on the layer, so only the mean of many is a prediction. A state's shares are as the DFT code divides it among the atoms, and another division would give other shares.", "zero_of_the_shifts": "The blank only adds HfO₂ to HfO₂, which should shift nothing, yet its vacuum step lies 0.26 ± 0.05 V from that of the stack with no layer, for an unknown cause. So the zero of these shifts is unsure by about that much, and those from the blank were mostly more negative than the measured ones.", "threshold_shift_of_all_cells_V": {"mean": -0.716, "standard_error": 0.068, "cells": 125, "mean_from_the_stack_with_no_layer": -0.455}, "r2SCAN": {"vacuum_step_hafnia_less_silica_eV": -0.303, "slab_gap_eV": 3.519, "highest_filled_state_shares": {"O": 0.94, "Si": 0.0, "Hf": 0.04, "In": 0.01, "Po": 0.01}, "lowest_empty_state_shares": {"O": 0.46, "Si": 0.01, "Hf": 0.04, "In": 0.0, "Po": 0.48}, "threshold_shift_V": -0.244, "largest_force_left_eV_per_angstrom": 0.405, "dopants": {"In": {"effective_coordination_number": 4.67, "oxygen_bond_angstrom": 2.12, "share_of_its_oxygens_on_Si": 0.4, "share_of_its_oxygens_on_Hf": 0.8}, "Po": {"effective_coordination_number": 3.75, "oxygen_bond_angstrom": 2.095, "share_of_its_oxygens_on_Si": 0.18, "share_of_its_oxygens_on_Hf": 0.77}}, "Si_O_Si_bridges": 42, "oxygens_on_one_Si": 11, "O_O_bonds": 0}, "structure_from_the_learned_potentials": {"cell_angstrom": [10.5, 10.5, 30.0], "elements": "O O Si Si O O O O O Si O O O Si Si Si O O Si O Si O O Si O Si O Si O O O O O O O Si Si O Si O Si Si Si O O O Si Si O Si O O O O Si O O Si O O O O O O Si O O O O O Si O Hf O O O O Hf Hf Hf O O O O O Hf O Hf O Hf O O O O Hf Hf O O Hf O O O Hf Hf Hf O O O O Hf O O Hf O O Hf Hf O O O O O O O O Hf O Hf O O O O Hf O O O Hf Hf O Hf O O Hf O O In O O O O Po O O O O O O O Po O Po Po Po In Po O O", "tags": "01011100010100111110101100111011011000000010000101000001101110110101001122121222111121212111222212121112122211222112112212211112111212212221121211111111111111111111111", "positions_angstrom": [[4.548, 9.423, 6.488], [9.76, 3.444, 9.626], [1.286, 8.733, 9.097], [0.808, 2.896, 9.744], [5.157, 1.274, 13.01], [3.393, 0.578, 10.595], [8.358, 1.677, 8.658], [8.595, 7.397, 7.952], [8.01, 4.345, 7.763], [4.021, 6.649, 10.412], [7.079, 8.586, 5.999], [1.186, 1.988, 11.049], [4.397, 6.359, 8.875], [4.321, 5.8, 7.378], [5.924, 8.695, 10.755], [5.156, 0.272, 14.328], [9.441, 7.574, 12.837], [5.023, 3.966, 13.38], [9.224, 6.25, 11.927], [0.946, 1.65, 8.64], [8.304, 7.808, 9.502], [2.76, 8.645, 8.41], [5.867, 1.102, 9.848], [5.42, 2.747, 12.388], [8.089, 6.135, 5.772], [7.242, 4.876, 6.419], [6.645, 8.045, 9.511], [4.35, 1.706, 9.964], [6.63, 9.438, 11.894], [6.336, 0.711, 5.516], [4.431, 8.199, 10.815], [2.451, 6.628, 10.648], [6.229, 2.314, 7.556], [3.082, 5.854, 13.683], [6.959, 2.92, 11.878], [0.662, 1.818, 7.03], [0.393, 9.435, 6.422], [3.767, 2.085, 8.49], [6.037, 2.273, 5.958], [2.039, 2.406, 6.454], [8.977, 3.139, 8.227], [6.831, 1.205, 8.556], [1.896, 0.465, 11.2], [0.237, 0.528, 6.123], [6.647, 10.227, 7.935], [4.456, 2.57, 5.817], [3.451, 2.866, 7.073], [5.951, 7.867, 14.612], [1.895, 8.942, 5.981], [1.098, 5.949, 10.147], [9.952, 2.892, 6.945], [6.951, 3.549, 5.447], [3.434, 4.455, 7.355], [9.718, 8.455, 5.829], [8.378, 7.651, 6.364], [4.488, 2.898, 11.036], [1.512, 4.402, 9.593], [3.227, 8.516, 6.836], [6.922, 8.87, 18.871], [0.154, 5.648, 11.405], [3.994, 4.44, 16.041], [3.613, 6.975, 6.508], [5.026, 9.152, 14.163], [4.682, 5.656, 11.47], [6.135, 9.835, 6.438], [8.426, 6.541, 10.529], [0.512, 7.299, 9.274], [8.527, 5.119, 12.832], [0.296, 9.447, 8.036], [5.799, 5.492, 6.812], [4.561, 5.52, 13.111], [1.279, 9.68, 10.417], [1.529, 0.198, 23.024], [5.364, 8.952, 22.545], [6.259, 4.013, 17.111], [0.161, 0.202, 24.497], [1.323, 7.155, 20.892], [9.366, 1.948, 24.124], [1.528, 7.198, 23.023], [9.366, 8.947, 24.127], [5.706, 1.374, 18.251], [7.491, 8.32, 14.46], [3.838, 9.421, 19.428], [5.659, 7.286, 16.093], [5.409, 7.201, 24.503], [8.169, 7.188, 18.331], [8.221, 0.198, 24.552], [2.519, 7.249, 19.119], [2.641, 1.948, 22.74], [10.456, 5.403, 20.357], [3.756, 0.7, 15.115], [0.312, 4.4, 16.208], [0.162, 7.201, 24.497], [8.221, 3.699, 24.551], [4.113, 8.947, 24.128], [6.778, 7.198, 23.029], [6.42, 6.16, 18.641], [0.114, 5.454, 22.54], [8.649, 0.86, 15.041], [7.889, 1.949, 22.74], [9.374, 10.4, 19.938], [4.158, 7.126, 20.288], [5.055, 5.727, 17.158], [1.528, 3.698, 23.023], [5.537, 8.815, 20.363], [8.22, 7.198, 24.554], [5.409, 0.2, 24.501], [7.89, 5.449, 22.74], [1.542, 3.961, 20.955], [5.519, 5.57, 20.391], [7.892, 8.948, 22.741], [5.41, 3.7, 24.503], [4.113, 5.448, 24.129], [0.455, 1.513, 14.994], [9.374, 3.827, 20.784], [4.114, 1.947, 24.13], [5.846, 1.948, 20.198], [6.641, 7.189, 20.982], [0.114, 8.953, 22.54], [5.363, 5.453, 22.546], [3.132, 6.747, 17.201], [0.161, 3.7, 24.495], [2.968, 3.699, 24.551], [9.362, 7.316, 19.994], [6.292, 0.133, 20.918], [9.808, 1.964, 20.449], [4.176, 4.76, 19.047], [6.778, 0.197, 23.029], [9.855, 9.666, 14.619], [1.47, 5.456, 18.895], [9.221, 5.323, 18.577], [2.969, 0.198, 24.552], [9.279, 7.779, 15.254], [0.114, 1.953, 22.538], [2.642, 8.949, 22.737], [1.406, 0.1, 20.854], [9.365, 5.448, 24.125], [6.777, 3.699, 23.029], [5.362, 1.954, 22.545], [2.448, 3.638, 19.206], [8.393, 6.126, 16.289], [2.968, 7.198, 24.55], [0.058, 8.909, 20.407], [2.641, 5.449, 22.738], [8.965, 8.508, 17.079], [7.803, 0.208, 18.426], [1.836, 0.1, 12.756], [5.637, 6.62, 13.606], [6.303, 3.775, 20.887], [3.092, 2.437, 17.588], [2.494, 0.487, 19.088], [8.739, 1.18, 16.939], [8.953, 9.101, 10.176], [3.64, 1.951, 20.09], [0.813, 2.224, 19.119], [0.749, 7.256, 15.244], [7.88, 1.927, 19.7], [8.491, 2.87, 14.546], [1.547, 10.435, 14.774], [6.566, 0.607, 15.093], [8.847, 3.029, 12.57], [4.904, 2.514, 16.57], [8.924, 4.212, 16.841], [8.716, 9.433, 12.229], [2.0, 5.676, 15.57], [1.272, 8.784, 18.804], [8.76, 0.853, 12.868]]}, "structure_after_r2SCAN": {"cell_angstrom": [10.5, 10.5, 30.0], "elements": "O O Si Si O O O O O Si O O O Si Si Si O O Si O Si O O Si O Si O Si O O O O O O O Si Si O Si O Si Si Si O O O Si Si O Si O O O O Si O O Si O O O O O O Si O O O O O Si O Hf O O O O Hf Hf Hf O O O O O Hf O Hf O Hf O O O O Hf Hf O O Hf O O O Hf Hf Hf O O O O Hf O O Hf O O Hf Hf O O O O O O O O Hf O Hf O O O O Hf O O O Hf Hf O Hf O O Hf O O In O O O O Po O O O O O O O Po O Po Po Po In Po O O", "tags": "01011100010100111110101100111011011000000010000101000001101110110101001122121222111121212111222212121112122211222112112212211112111212212221121211111111111111111111111", "positions_angstrom": [[4.548, 9.423, 6.488], [9.762, 3.436, 9.623], [1.286, 8.733, 9.097], [0.812, 2.897, 9.737], [5.325, 1.555, 13.021], [3.438, 0.657, 10.601], [8.358, 1.677, 8.658], [8.595, 7.397, 7.952], [8.01, 4.345, 7.763], [4.028, 6.73, 10.39], [7.079, 8.586, 5.999], [1.2, 1.998, 11.041], [4.397, 6.359, 8.875], [4.321, 5.8, 7.378], [5.853, 8.79, 10.639], [5.244, 0.595, 14.373], [9.622, 7.744, 12.691], [5.16, 4.214, 13.334], [9.292, 6.367, 11.9], [0.946, 1.65, 8.64], [8.274, 7.852, 9.485], [2.76, 8.645, 8.41], [5.882, 1.164, 9.852], [5.526, 2.993, 12.314], [8.089, 6.135, 5.772], [7.242, 4.876, 6.419], [6.608, 8.03, 9.478], [4.379, 1.792, 9.975], [6.546, 9.594, 11.738], [6.336, 0.711, 5.516], [4.347, 8.326, 10.679], [2.473, 6.579, 10.655], [6.229, 2.314, 7.556], [3.215, 6.094, 13.671], [7.035, 3.193, 11.736], [0.662, 1.818, 7.03], [0.393, 9.435, 6.422], [3.767, 2.085, 8.49], [6.037, 2.273, 5.958], [2.039, 2.406, 6.454], [8.977, 3.139, 8.227], [6.831, 1.205, 8.556], [1.942, 0.489, 11.184], [0.237, 0.528, 6.123], [6.647, 10.227, 7.935], [4.456, 2.57, 5.817], [3.451, 2.866, 7.073], [6.236, 8.272, 14.456], [1.895, 8.942, 5.981], [1.115, 5.938, 10.122], [9.952, 2.892, 6.945], [6.951, 3.549, 5.447], [3.434, 4.455, 7.355], [9.718, 8.455, 5.829], [8.378, 7.651, 6.364], [4.523, 3.036, 10.994], [1.51, 4.399, 9.547], [3.227, 8.516, 6.836], [7.414, 9.468, 18.695], [0.159, 5.629, 11.365], [4.421, 5.018, 15.896], [3.613, 6.975, 6.508], [5.182, 9.478, 14.138], [4.828, 5.9, 11.488], [6.135, 9.835, 6.438], [8.445, 6.615, 10.528], [0.512, 7.299, 9.274], [8.597, 5.305, 12.875], [0.296, 9.447, 8.036], [5.799, 5.492, 6.812], [4.725, 5.79, 13.133], [1.322, 9.699, 10.404], [2.091, 0.88, 22.832], [5.926, 9.635, 22.352], [6.738, 4.492, 16.897], [0.722, 0.884, 24.304], [1.87, 7.841, 20.684], [9.928, 2.63, 23.932], [2.09, 7.88, 22.83], [9.928, 9.629, 23.934], [6.146, 1.997, 18.088], [7.756, 8.788, 14.107], [4.317, 9.999, 19.227], [6.274, 7.788, 15.99], [5.971, 7.883, 24.31], [8.631, 7.781, 18.225], [8.783, 0.88, 24.36], [3.117, 8.028, 18.955], [3.203, 2.63, 22.548], [11.03, 6.089, 20.14], [3.92, 1.075, 15.171], [0.751, 4.813, 15.828], [0.723, 7.883, 24.305], [8.782, 4.381, 24.359], [4.675, 9.629, 23.936], [7.339, 7.881, 22.837], [6.964, 6.664, 18.463], [0.676, 6.136, 22.347], [8.679, 1.07, 14.904], [8.451, 2.631, 22.548], [9.862, 11.071, 19.831], [4.71, 7.758, 20.169], [5.548, 6.256, 17.018], [2.09, 4.381, 22.831], [6.036, 9.46, 20.205], [8.782, 7.88, 24.361], [5.971, 0.882, 24.309], [8.452, 6.132, 22.547], [2.093, 4.651, 20.756], [6.061, 6.209, 20.242], [8.453, 9.63, 22.548], [5.971, 4.382, 24.311], [4.675, 6.13, 23.937], [0.412, 2.012, 14.454], [9.926, 4.531, 20.558], [4.676, 2.629, 23.937], [6.317, 2.644, 20.026], [7.198, 7.853, 20.768], [0.676, 9.635, 22.348], [5.925, 6.135, 22.353], [3.819, 7.424, 17.191], [0.722, 4.382, 24.303], [3.53, 4.381, 24.359], [9.914, 7.963, 19.788], [6.814, 0.813, 20.684], [10.314, 2.656, 20.288], [4.75, 5.299, 18.935], [7.34, 0.88, 22.837], [10.11, 9.993, 14.439], [2.02, 6.113, 18.637], [9.798, 5.942, 18.264], [3.531, 0.88, 24.359], [9.602, 8.024, 14.963], [0.676, 2.635, 22.346], [3.204, 9.631, 22.544], [1.958, 0.743, 20.67], [9.927, 6.13, 23.933], [7.339, 4.381, 22.837], [5.924, 2.636, 22.353], [2.973, 4.303, 19.022], [8.776, 6.387, 15.897], [3.53, 7.88, 24.358], [0.59, 9.588, 20.227], [3.203, 6.131, 22.546], [9.348, 8.831, 16.762], [8.233, 0.856, 18.378], [1.98, 0.107, 12.738], [5.78, 6.934, 13.608], [6.879, 4.431, 20.722], [3.549, 3.077, 17.434], [3.007, 1.154, 18.906], [9.203, 1.449, 16.719], [8.899, 9.18, 10.103], [4.158, 2.586, 19.93], [1.319, 2.856, 18.96], [1.059, 7.634, 15.014], [8.399, 2.648, 19.466], [8.404, 3.073, 14.479], [1.511, 10.933, 14.684], [6.659, 0.892, 15.161], [8.888, 3.225, 12.552], [5.336, 3.061, 16.381], [9.388, 4.678, 16.677], [8.628, 9.587, 12.14], [2.339, 6.157, 15.603], [1.762, 9.497, 18.593], [8.717, 1.04, 12.739]]}, "run_times": ["melt and quench of 2 cells with the learned potential PET-MAD, 64 runs (167 atoms): 2,156 to 4,934 s each on 4 vCPUs (AMD EPYC, Intel Xeon).", "r²SCAN relaxation, 125 runs (167 atoms): 555 to 2,486 s each on 16 vCPUs (AMD EPYC, Intel Xeon).", "HSE06 single point, 4 runs (167 atoms): 668 to 1,699 s each on 16 vCPUs (AMD EPYC, Intel Xeon)."]}